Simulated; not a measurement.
{"material": "Hf₃Rh₅ on ZnO(0001)", "family": "contacts to zinc oxide and gallium oxide", "design": {"semiconductor": "ZnO", "face": "(0001)", "contact": "Hf3Rh5"}, "name": "Hf₃Rh₅ on ZnO(0001)", "semiconductor": "ZnO", "semiconductor_face": "(0001)", "contact": "Hf3Rh5", "contact_structure": "relaxed from COD 1523697", "contact_space_group": "Pbam", "spin": "none, so any magnetic order is left out", "terminating_element": null, "segregated_element": null, "method": "Periodic cells of alternating semiconductor and contact, each with two interfaces and its own orientation of the contact, which takes the strain. The learned potential PET-MAD chose each cell's endings and arrangement. Our DFT code then relaxed all but the semiconductor's middle in r²SCAN (PAW, 480 eV). A barrier joins r²SCAN's Fermi level to the bulk's HSE06 band edges through the electrostatic potential in that middle, with spin–orbit coupling in the valence edge. It is the named face's, and the interface energy is the mean of that face's and the opposite one's. The interface energy is against the bulk semiconductor and the strained contact, whose strain energy is the learned potential's, at the chemical potentials given, which are in the middle of any range that is left free, and against the pure element for any added atoms. That with no reservoir has each cell at the potentials that favour it least, of those that the two crystals allow. A relaxation has settled once its forces are under 0.12 eV/Å and the next step promises under 0.03 eV, or once they are under 0.35 eV/Å and two steps have gained under 0.03 eV.", "check_against_measurements": {"summary": "This method failed its comparison with measurements on such contacts. Against published electron barriers of 28 contacts on ZnO and β-Ga₂O₃, it was 0.57 eV off (root mean square), and 0.28 eV too low on average. The difference between two contacts was 0.75 eV off, which is worse than the 0.25 eV of predicting none, as it makes barriers vary with the metal far more than measured ones do. Compounds and interface energies are unchecked. That comparison came before the search was made to favour stoichiometric faces, and a rerun of most of its cases was still worse than predicting none. The calculated gaps of ZnO and β-Ga₂O₃ are only 2.50 and 4.19 eV, against a measured 3.35 (as quoted in Allen's thesis, University of Canterbury, 2008) and 4.88 (as quoted by Mock et al., Physical Review B 96, 245205, 2017), so hole barriers are probably too low. So these values are this method's, and aren't known to be a real contact's.", "properties": {}}, "notes": ["on this polar face the barrier is rough, as the potential's slope in the semiconductor's middle is followed in a straight line to the face", "every interface is clean and at 0 K; the search lets the outer 3 to 4 Å of each crystal mix, which for a reactive metal can take up most or all of the contact, as that may be only 11 Å thick", "the search is short and can miss the lowest arrangement, and the barriers have no image lowering or band bending", "the k-mesh is shifted to leave out the zone's centre, so states at a band's very edge aren't sampled; a negative barrier means that the Fermi level lies in the band, and its size is rough", "VASP supplied the band edges' small steps from the k-mesh to the true extrema, and the spin–orbit shift", "in choosing the cells, any more or less O than a stoichiometric face has was priced at whichever end of the semiconductor's range of chemical potentials favours it least", "the search could add or remove outer atoms, so the element that meets the contact needn't be the one that usually ends this face"], "caution": "Some of these results are doubtful; see the notes after them.", "electron_barrier_eV": -0.84, "hole_barrier_eV": 3.34, "hse06_band_gap_eV": 2.5, "interface_energy_J_per_m2": -1.32, "interface_energy_with_no_reservoir_J_per_m2": 1.09, "values_are": "means over the cells", "cells_without_a_result": 0, "barrier_standard_error_eV": 0.27, "barrier_standard_error_is": "from the 0.27 eV by which such a contact's cells usually scatter", "chemical_potentials_against_the_elements_eV": {"Zn": -1.64, "O": -1.64, "Hf": -1.26, "Rh": -0.76}, "cells": [{"contact_face": "(010)", "contact_strains_percent": [1.2, 0.6], "area_angstrom2": 72.7, "formula": "Hf34O72Rh45Zn64", "electron_barrier_eV": -0.84, "hole_barrier_eV": 3.34, "interface_energy_J_per_m2": -1.32, "rough_electron_barrier_at_the_opposite_face_eV": 0.28, "depth_of_the_deepest_atom_whose_bonding_differs_from_the_bulks_angstrom": 5.3, "k_mesh": [6, 2, 1], "largest_force_eV_per_angstrom": 0.097, "relaxation_settled": true, "thickest_mixed_layer_angstrom": 2.0, "contact_atoms": 79, "contact_atoms_over_3.6_angstrom_from_the_semiconductors": 49, "structure_from_the_learned_potential": {"lattice_angstrom": [[0.0, 5.61, 0.0], [-12.955, 0.0, 0.0], [4.995, 3.08, 40.915]], "species": ["Rh", "Rh", "Rh", "Hf", "Hf", "Hf", "Rh", "Rh", "Rh", "Rh", "Rh", "Rh", "Zn", "Hf", "Hf", "Zn", "Zn", "Hf", "Hf", "Hf", "O", "O", "O", "O", "O", "O", "O", "O", "Zn", "Zn", "Zn", "Zn", "Zn", "O", "O", "O", "O", "O", "O", "O", "O", "Zn", "Zn", "Zn", "Zn", "Zn", "Zn", "Zn", "Zn", "O", "O", "O", "O", "O", "O", "O", "O", "Zn", "Zn", "Zn", "Zn", "Zn", "Zn", "Zn", "Zn", "O", "O", "O", "O", "O", "O", "O", "O", "Zn", "Zn", "Zn", "Zn", "Zn", "Zn", "Zn", "Zn", "O", "O", "O", "O", "O", "O", "O", "O", "Zn", "Zn", "Zn", "Zn", "Zn", "Zn", "Zn", "Zn", "O", "O", "O", "O", "O", "O", "O", "O", "Zn", "Zn", "Zn", "Zn", "Zn", "Zn", "Zn", "Zn", "O", "O", "O", "O", "O", "O", "O", "O", "Zn", "Zn", "Zn", "Zn", "Zn", "Zn", "Zn", "Zn", "Zn", "Zn", "Zn", "Zn", "O", "O", "O", "O", "O", "Zn", "Zn", "Zn", "Zn", "O", "O", "Hf", "O", "O", "O", "O", "O", "Hf", "Hf", "Hf", "O", "Hf", "O", "O", "O", "Rh", "Rh", "Rh", "Hf", "Hf", "Hf", "Rh", "Rh", "Rh", "Rh", "Rh", "Rh", "Hf", "Hf", "Hf", "Rh", "Rh", "Rh", "Rh", "Rh", "Rh", "Hf", "Hf", "Hf", "Rh", "Rh", "Rh", "Hf", "Hf", "Hf", "Rh", "Rh", "Rh", "Rh", "Rh", "Rh", "Hf", "Hf", "Hf", "Rh", "Rh", "Rh", "Rh", "Rh", "Rh", "Hf", "Hf", "Hf", "Rh", "Rh", "Rh", "Hf", "Hf", "Hf", "Rh", "Rh", "Rh"], "cartesian_positions_angstrom": [[-2.327, 4.364, -15.663], [-6.64, 4.292, -15.688], [-10.904, 4.391, -15.364], [-6.669, 1.343, -15.31], [-2.276, 1.379, -15.119], [-10.956, 1.424, -14.974], [-4.556, 2.629, -14.216], [-13.166, -0.013, -13.936], [-13.077, 2.9, -14.043], [-8.762, 2.859, -14.1], [-4.444, -0.22, -14.081], [-8.66, -0.038, -13.948], [-2.564, 3.75, -13.257], [-6.529, 4.026, -13.037], [-10.789, 4.431, -12.623], [-6.093, 1.159, -12.689], [-0.647, 4.408, -11.823], [-12.804, 1.577, -11.836], [-9.178, 1.592, -11.828], [-3.23, 0.705, -11.85], [-10.923, 0.642, -11.432], [-1.73, 1.84, -11.035], [-9.483, 3.536, -11.022], [-6.401, 3.832, -10.948], [-4.875, 1.112, -10.825], [-3.068, 4.549, -10.883], [-12.052, 3.344, -11.068], [-7.773, 0.964, -10.637], [-8.062, 4.686, -10.171], [-4.911, 4.809, -10.077], [-6.326, 2.081, -9.937], [-2.335, 3.18, -9.627], [-10.773, 3.307, -9.513], [-8.117, 4.708, -8.235], [-1.654, 4.475, -8.228], [-4.858, 4.733, -8.176], [-3.162, 1.98, -8.224], [0.026, 1.768, -8.162], [-9.826, 1.98, -8.236], [-6.455, 1.954, -8.053], [-11.29, 4.529, -8.109], [-0.02, 5.488, -7.712], [-3.13, 5.669, -7.64], [-8.189, 2.826, -7.525], [-9.782, 0.083, -7.617], [-4.756, 2.847, -7.47], [-6.508, 0.033, -7.492], [-1.458, 2.669, -7.322], [-11.475, 2.637, -7.254], [-9.711, 0.023, -5.62], [-11.337, 2.786, -5.371], [-6.48, 0.016, -5.542], [-8.101, 2.824, -5.56], [-3.226, 0.016, -5.636], [-4.85, 2.832, -5.53], [-0.008, -0.041, -5.644], [-1.612, 2.781, -5.418], [-11.336, 4.71, -4.919], [-0.007, 1.767, -4.866], [-8.115, 4.694, -4.909], [-9.674, 1.851, -4.882], [-4.834, 4.71, -4.911], [-6.478, 1.898, -4.908], [-1.62, 4.692, -4.914], [-3.263, 1.845, -4.888], [-11.336, 4.675, -2.929], [0.0, 1.87, -2.929], [-8.097, 4.675, -2.929], [-9.716, 1.87, -2.929], [-4.858, 4.675, -2.929], [-6.478, 1.87, -2.929], [-1.619, 4.675, -2.929], [-3.239, 1.87, -2.929], [-9.716, 0.0, -2.296], [-11.336, 2.805, -2.296], [-6.478, 0.0, -2.296], [-8.097, 2.805, -2.296], [-3.239, 0.0, -2.296], [-4.858, 2.805, -2.296], [0.0, 0.0, -2.296], [-1.619, 2.805, -2.296], [-9.716, 0.0, -0.316], [-11.336, 2.805, -0.316], [-6.478, 0.0, -0.316], [-8.097, 2.805, -0.316], [-3.239, 0.0, -0.316], [-4.858, 2.805, -0.316], [0.0, 0.0, -0.316], [-1.619, 2.805, -0.316], [-11.336, 4.675, 0.316], [0.0, 1.87, 0.316], [-8.097, 4.675, 0.316], [-9.716, 1.87, 0.316], [-4.858, 4.675, 0.316], [-6.478, 1.87, 0.316], [-1.619, 4.675, 0.316], [-3.239, 1.87, 0.316], [-11.336, 4.675, 2.296], [0.0, 1.87, 2.296], [-8.097, 4.675, 2.296], [-9.716, 1.87, 2.296], [-4.858, 4.675, 2.296], [-6.478, 1.87, 2.296], [-1.619, 4.675, 2.296], [-3.239, 1.87, 2.296], [-9.716, 0.0, 2.929], [-11.336, 2.805, 2.929], [-6.478, 0.0, 2.929], [-8.097, 2.805, 2.929], [-3.239, 0.0, 2.929], [-4.858, 2.805, 2.929], [0.0, 0.0, 2.929], [-1.619, 2.805, 2.929], [-9.702, -0.005, 4.985], [-11.348, 2.816, 4.974], [-6.477, 0.001, 4.928], [-8.097, 2.843, 4.97], [-3.229, -0.013, 4.928], [-4.885, 2.818, 4.934], [0.009, -0.03, 4.92], [-1.613, 2.774, 4.924], [-11.34, 4.682, 5.589], [-0.002, 1.828, 5.507], [-8.066, 4.7, 5.622], [-9.713, 1.876, 5.275], [-4.901, 4.689, 5.614], [-6.495, 1.855, 5.52], [-1.58, 4.637, 5.597], [-3.262, 1.866, 5.477], [-1.528, 3.076, 7.737], [-3.265, 4.985, 7.466], [-5.058, 3.198, 7.746], [-6.192, 5.583, 8.11], [-0.06, 1.777, 7.55], [-8.044, 4.827, 7.637], [-6.491, 1.879, 7.535], [-3.323, 2.021, 7.562], [-11.37, 4.762, 7.606], [-9.73, 0.114, 8.079], [-0.37, -0.163, 7.842], [-7.98, 2.93, 8.268], [-11.514, 2.88, 8.218], [-9.744, 1.991, 8.586], [-2.28, 5.426, 9.159], [-3.425, 1.443, 9.566], [-2.038, 2.931, 9.986], [-7.913, 3.278, 10.199], [-11.658, 3.222, 10.19], [-4.847, 2.906, 10.012], [-4.89, 0.022, 9.656], [-9.757, 2.644, 10.825], [-3.491, 4.384, 10.738], [-6.414, 2.817, 11.517], [-13.07, 1.035, 11.558], [-0.366, 2.957, 11.275], [-7.107, 0.963, 11.417], [-3.061, 0.715, 11.481], [-9.81, 0.831, 11.519], [-5.836, 5.284, 12.428], [-1.528, 5.166, 12.488], [-10.416, 4.616, 12.474], [-12.309, 0.865, 13.442], [-8.327, 0.675, 13.06], [-3.772, 1.017, 13.41], [-3.791, 3.659, 13.38], [-12.485, 3.572, 13.699], [-8.159, 3.445, 13.494], [-1.572, 1.728, 14.666], [-6.077, 1.797, 14.517], [-10.217, 1.867, 14.668], [-5.978, 4.472, 14.874], [-1.693, 4.438, 15.002], [-10.236, 4.489, 15.101], [-12.422, 0.149, 16.071], [-3.826, 0.171, 16.013], [-8.107, 0.249, 15.966], [-12.436, 2.937, 16.333], [-3.818, 2.964, 16.172], [-8.081, 3.026, 16.222], [-10.244, 1.617, 17.261], [-1.665, 1.603, 17.248], [-5.963, 1.629, 17.166], [-10.277, 4.589, 17.753], [-1.619, 4.578, 17.702], [-5.972, 4.614, 17.635], [-12.431, 3.54, 18.886], [-3.826, 3.596, 18.748], [-8.088, 3.578, 18.81], [-12.43, 0.749, 18.858], [-3.827, 0.778, 18.806], [-8.089, 0.77, 18.814], [-10.224, 2.576, 19.982], [-1.701, 2.585, 19.95], [-5.945, 2.583, 19.959], [-10.233, 5.546, 20.397], [-1.673, 5.544, 20.353], [-5.961, 5.539, 20.374], [-12.425, 4.301, 21.417], [-3.825, 4.185, 21.4], [-8.086, 4.165, 21.452], [-12.43, 1.498, 21.575], [-3.833, 1.39, 21.586], [-8.084, 1.358, 21.615], [-10.217, 2.76, 22.645], [-1.667, 2.755, 22.59], [-5.977, 2.764, 22.637], [-10.18, 5.388, 23.096], [-1.687, 5.403, 23.018], [-5.978, 5.388, 23.103], [-12.412, 0.777, 24.084], [-3.852, 0.819, 24.157], [-8.061, 0.843, 24.24], [-12.417, 3.626, 24.148], [-3.85, 3.627, 24.205], [-8.062, 3.638, 24.286]]}, "structure_relaxed_in_r2scan": {"lattice_angstrom": [[0.0, 5.61, 0.0], [-12.955, 0.0, 0.0], [4.979, 3.056, 40.822]], "species": ["Rh", "Rh", "Rh", "Hf", "Hf", "Hf", "Rh", "Rh", "Rh", "Rh", "Rh", "Rh", "Zn", "Hf", "Hf", "Zn", "Zn", "Hf", "Hf", "Hf", "O", "O", "O", "O", "O", "O", "O", "O", "Zn", "Zn", "Zn", "Zn", "Zn", "O", "O", "O", "O", "O", "O", "O", "O", "Zn", "Zn", "Zn", "Zn", "Zn", "Zn", "Zn", "Zn", "O", "O", "O", "O", "O", "O", "O", "O", "Zn", "Zn", "Zn", "Zn", "Zn", "Zn", "Zn", "Zn", "O", "O", "O", "O", "O", "O", "O", "O", "Zn", "Zn", "Zn", "Zn", "Zn", "Zn", "Zn", "Zn", "O", "O", "O", "O", "O", "O", "O", "O", "Zn", "Zn", "Zn", "Zn", "Zn", "Zn", "Zn", "Zn", "O", "O", "O", "O", "O", "O", "O", "O", "Zn", "Zn", "Zn", "Zn", "Zn", "Zn", "Zn", "Zn", "O", "O", "O", "O", "O", "O", "O", "O", "Zn", "Zn", "Zn", "Zn", "Zn", "Zn", "Zn", "Zn", "Zn", "Zn", "Zn", "Zn", "O", "O", "O", "O", "O", "Zn", "Zn", "Zn", "Zn", "O", "O", "Hf", "O", "O", "O", "O", "O", "Hf", "Hf", "Hf", "O", "Hf", "O", "O", "O", "Rh", "Rh", "Rh", "Hf", "Hf", "Hf", "Rh", "Rh", "Rh", "Rh", "Rh", "Rh", "Hf", "Hf", "Hf", "Rh", "Rh", "Rh", "Rh", "Rh", "Rh", "Hf", "Hf", "Hf", "Rh", "Rh", "Rh", "Hf", "Hf", "Hf", "Rh", "Rh", "Rh", "Rh", "Rh", "Rh", "Hf", "Hf", "Hf", "Rh", "Rh", "Rh", "Rh", "Rh", "Rh", "Hf", "Hf", "Hf", "Rh", "Rh", "Rh", "Hf", "Hf", "Hf", "Rh", "Rh", "Rh"], "cartesian_positions_angstrom": [[-2.345, 4.382, -15.692], [-6.615, 4.325, -15.668], [-10.903, 4.39, -15.397], [-6.656, 1.351, -15.274], [-2.295, 1.387, -15.116], [-10.956, 1.426, -15.006], [-4.574, 2.68, -14.229], [-13.162, -0.026, -13.964], [-13.093, 2.874, -14.091], [-8.737, 2.839, -14.109], [-4.426, -0.152, -14.039], [-8.678, -0.029, -13.954], [-2.546, 3.783, -13.31], [-6.554, 4.096, -13.026], [-10.732, 4.42, -12.658], [-6.025, 1.235, -12.663], [-0.593, 4.353, -11.909], [-12.778, 1.539, -11.882], [-9.167, 1.553, -11.84], [-3.182, 0.657, -11.794], [-10.921, 0.63, -11.445], [-1.666, 1.801, -10.988], [-9.473, 3.512, -11.028], [-6.423, 3.842, -10.923], [-4.818, 1.152, -10.775], [-3.104, 4.543, -10.795], [-12.039, 3.329, -11.099], [-7.791, 0.95, -10.598], [-8.095, 4.675, -10.17], [-4.948, 4.829, -10.084], [-6.333, 2.083, -9.963], [-2.315, 3.148, -9.653], [-10.805, 3.304, -9.559], [-8.124, 4.706, -8.219], [-1.654, 4.466, -8.208], [-4.875, 4.737, -8.168], [-3.157, 1.98, -8.193], [0.019, 1.771, -8.078], [-9.838, 1.986, -8.213], [-6.46, 1.962, -8.055], [-11.291, 4.516, -8.116], [-0.021, 5.484, -7.73], [-3.137, 5.662, -7.668], [-8.194, 2.828, -7.541], [-9.789, 0.087, -7.639], [-4.768, 2.849, -7.484], [-6.519, 0.042, -7.505], [-1.48, 2.681, -7.3], [-11.461, 2.66, -7.243], [-9.716, 0.014, -5.618], [-11.337, 2.783, -5.351], [-6.485, 0.014, -5.542], [-8.103, 2.821, -5.561], [-3.23, 0.007, -5.637], [-4.85, 2.826, -5.523], [-0.006, -0.053, -5.626], [-1.616, 2.779, -5.391], [-11.336, 4.705, -4.92], [-0.007, 1.762, -4.873], [-8.119, 4.689, -4.918], [-9.675, 1.844, -4.888], [-4.837, 4.708, -4.921], [-6.482, 1.896, -4.916], [-1.622, 4.692, -4.919], [-3.265, 1.836, -4.895], [-11.336, 4.675, -2.929], [0.0, 1.87, -2.929], [-8.097, 4.675, -2.929], [-9.716, 1.87, -2.929], [-4.858, 4.675, -2.929], [-6.478, 1.87, -2.929], [-1.619, 4.675, -2.929], [-3.239, 1.87, -2.929], [-9.716, 0.0, -2.296], [-11.336, 2.805, -2.296], [-6.478, 0.0, -2.296], [-8.097, 2.805, -2.296], [-3.239, 0.0, -2.296], [-4.858, 2.805, -2.296], [0.0, 0.0, -2.296], [-1.619, 2.805, -2.296], [-9.716, 0.0, -0.316], [-11.336, 2.805, -0.316], [-6.478, 0.0, -0.316], [-8.097, 2.805, -0.316], [-3.239, 0.0, -0.316], [-4.858, 2.805, -0.316], [0.0, 0.0, -0.316], [-1.619, 2.805, -0.316], [-11.336, 4.675, 0.316], [0.0, 1.87, 0.316], [-8.097, 4.675, 0.316], [-9.716, 1.87, 0.316], [-4.858, 4.675, 0.316], [-6.478, 1.87, 0.316], [-1.619, 4.675, 0.316], [-3.239, 1.87, 0.316], [-11.336, 4.675, 2.296], [0.0, 1.87, 2.296], [-8.097, 4.675, 2.296], [-9.716, 1.87, 2.296], [-4.858, 4.675, 2.296], [-6.478, 1.87, 2.296], [-1.619, 4.675, 2.296], [-3.239, 1.87, 2.296], [-9.716, 0.0, 2.929], [-11.336, 2.805, 2.929], [-6.478, 0.0, 2.929], [-8.097, 2.805, 2.929], [-3.239, 0.0, 2.929], [-4.858, 2.805, 2.929], [0.0, 0.0, 2.929], [-1.619, 2.805, 2.929], [-9.69, 0.038, 4.956], [-11.339, 2.857, 4.94], [-6.439, -0.004, 4.944], [-8.072, 2.884, 4.974], [-3.22, -0.053, 4.915], [-4.903, 2.748, 4.896], [-0.008, -0.008, 4.911], [-1.619, 2.757, 4.895], [-11.322, 4.73, 5.598], [0.035, 1.856, 5.523], [-8.058, 4.759, 5.693], [-9.697, 1.934, 5.462], [-4.886, 4.608, 5.601], [-6.522, 1.83, 5.642], [-1.566, 4.628, 5.615], [-3.272, 1.84, 5.441], [-1.598, 3.149, 7.652], [-3.314, 5.056, 7.479], [-5.044, 3.284, 7.788], [-6.677, 6.016, 8.959], [-0.088, 1.915, 7.558], [-8.057, 5.061, 7.756], [-6.517, 2.028, 7.654], [-3.277, 1.832, 7.474], [-11.476, 4.905, 7.62], [-9.816, 0.302, 8.024], [-0.375, 0.006, 8.008], [-8.04, 3.134, 8.219], [-11.5, 2.999, 8.206], [-9.752, 2.161, 8.637], [-2.082, 5.484, 9.109], [-3.346, 1.431, 9.489], [-2.032, 2.95, 9.95], [-7.835, 3.404, 10.185], [-11.631, 3.355, 10.194], [-4.81, 2.85, 9.946], [-4.754, -0.06, 9.387], [-9.685, 2.793, 10.816], [-3.494, 4.338, 10.721], [-6.377, 2.809, 11.491], [-13.065, 1.058, 11.502], [-0.32, 2.981, 11.22], [-7.004, 0.897, 10.99], [-3.12, 0.69, 11.415], [-9.73, 0.94, 11.359], [-5.785, 5.293, 12.262], [-1.536, 5.168, 12.391], [-10.495, 4.807, 12.339], [-12.379, 0.875, 13.432], [-8.264, 0.581, 12.796], [-3.791, 1.039, 13.357], [-3.818, 3.665, 13.321], [-12.478, 3.545, 13.638], [-8.218, 3.366, 13.336], [-1.622, 1.729, 14.629], [-6.116, 1.804, 14.361], [-10.19, 1.729, 14.545], [-6.01, 4.465, 14.793], [-1.701, 4.421, 14.94], [-10.24, 4.428, 14.955], [-12.421, 0.107, 15.989], [-3.867, 0.169, 15.922], [-8.103, 0.211, 15.794], [-12.438, 2.863, 16.251], [-3.849, 2.95, 16.082], [-8.098, 2.974, 16.101], [-10.238, 1.57, 17.158], [-1.698, 1.567, 17.206], [-5.977, 1.604, 17.082], [-10.292, 4.561, 17.621], [-1.633, 4.553, 17.609], [-5.975, 4.589, 17.519], [-12.435, 3.494, 18.783], [-3.841, 3.555, 18.674], [-8.103, 3.539, 18.689], [-12.438, 0.72, 18.757], [-3.845, 0.74, 18.73], [-8.101, 0.724, 18.701], [-10.231, 2.512, 19.885], [-1.697, 2.522, 19.884], [-5.97, 2.523, 19.876], [-10.242, 5.48, 20.284], [-1.677, 5.489, 20.26], [-5.985, 5.476, 20.276], [-12.434, 4.216, 21.304], [-3.838, 4.137, 21.298], [-8.103, 4.111, 21.342], [-12.438, 1.413, 21.492], [-3.848, 1.342, 21.52], [-8.092, 1.314, 21.521], [-10.245, 2.692, 22.526], [-1.676, 2.697, 22.514], [-5.982, 2.714, 22.55], [-10.211, 5.322, 22.963], [-1.699, 5.33, 22.911], [-5.986, 5.339, 22.987], [-12.435, 0.701, 23.981], [-3.851, 0.776, 24.076], [-8.088, 0.806, 24.111], [-12.444, 3.559, 24.038], [-3.848, 3.59, 24.095], [-8.096, 3.616, 24.182]]}}], "notes_on_the_results": {"notes": ["in cell 1 one or more of the contact's atoms have at least four O neighbours, as in their oxide, which the mixed layer's thickness can miss; the barrier is that of this reacted interface", "in cell 1 the two interfaces together hold much more O than the semiconductor's formula gives, as the search could add and remove atoms; a real contact with less O to draw on could have another barrier", "at electron barriers under 0.37 eV the Fermi level is inside r²SCAN's own conduction band, whose electrons may hold the barrier up", "in its cell the two crystals have mixed, so the interface isn't abrupt: the barrier there is that of the mixed layer found, and not of the contact's own crystal and face, and the interface energy includes the heat of that reaction, as far as this thin cell and short search let it go", "the search could add or remove atoms at the chemical potentials given, as if from a reservoir, and the interface energy includes what that gained; had the two crystals been their only source, with pure elements left over, the same cells would give 1.09 J/m², or less if those elements reacted in turn"]}, "run_times": ["structure search with the learned potential PET-MAD (215 atoms): 1,388 s on 16 vCPUs (AMD EPYC).", "r²SCAN relaxation in our DFT code (215 atoms): 1,046 s on 16 vCPUs (AMD EPYC).", "r²SCAN single point in our DFT code (215 atoms): 738 s on 60 vCPUs (AMD EPYC)."]}